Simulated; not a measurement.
{"formula": "Ni7Si2P5", "space_group": "Pbcn", "property": "relaxed structure and formation energy", "method": {"name": "r²SCAN", "program": "dft", "known_error": "On compounds other than oxides and halides in our tests, it missed measured formation enthalpies by 0.06 eV per atom and volumes by 1.6% on average. Its competing phases and elements may have used any of our builds. Put on one zero, their energies agreed within 0.13 meV per atom in nine of ten, but about one magnetic run in fifty ended in another state."}, "notes": ["A learned potential took the relaxation's first steps, and DFT finished it. No distortion of lower symmetry was looked for, except any that an order of spins or orbitals brings, so the crystal may be unstable against one.", "The hull is built from a list of measured and predicted phases of these elements, in the same method. Most of those were relaxed by a learned potential and then loosely by DFT, which in a few left the potential's cell as it was.", "In our tests the cohesive energies of 22 transition metals missed by 0.4 eV per atom on average, and a compound carries its elements' errors in proportion.", "The states at the Fermi level are averaged over about 0.1 eV.", "A label such as Ni1 counts that element's sites, in the structure's order.", "The formation energy is relative to ferromagnetic fcc Ni, diamond Si and black P (measured enthalpies usually start from red P or else from white P, which lies higher).", "Our list of phases has no other structure of this formula, so none was compared."], "values": {"formation_energy_eV_per_atom": -0.433, "energy_above_hull_meV_per_atom": 51, "cohesive_energy_eV_per_atom": 4.64, "band_gap_eV": 0.0, "states_at_fermi_level_per_eV_per_atom": 0.32, "unenhanced_sommerfeld_coefficient_mJ_per_K2_per_mol_of_atoms": 0.76, "density_g_per_cm3": 6.03, "volume_Å3_per_atom": 12.24, "magnetic_order": "none", "dimensions_of_bonding": 3, "is_polar": false, "nearest_neighbours_Å": {"Ni–P": 2.2, "Ni–Si": 2.26}, "neighbours": {"Ni1 and Ni2": "6 P at 2.23 to 2.49 Å and 2 Ni at 2.43 to 2.47 Å [NiP₆ octahedron, uneven bonds, angles 71 to 100°]", "Ni3": "4 P at 2.21 to 2.33 Å, 2 Si at 2.36 and 2.47 Å and 2 Ni at 2.49 Å", "Ni4": "2 P at 2.20 and 2.34 Å, 4 Si at 2.26 to 2.48 Å and 2 Ni at 2.45 Å", "Si": "6 Ni at 2.26 to 2.48 Å", "P1 and P2": "6 Ni at 2.23 to 2.49 Å", "P3": "6 Ni at 2.20 to 2.39 Å"}, "shortest_distances_of_other_pairs_Å": {"Si–Si": 3.06}, "lowest_mixture_of_other_formulas": [{"formula": "NiP2", "space_group": "Pnnm", "share_of_atoms": 0.459, "formation_energy_eV_per_atom": -0.436, "structure_is_by_analogy": true}, {"formula": "Ni6Si2P", "space_group": "P-62m", "share_of_atoms": 0.459, "formation_energy_eV_per_atom": -0.533, "structure_is_by_analogy": true}, {"formula": "NiSi", "space_group": "Pnma", "share_of_atoms": 0.082, "formation_energy_eV_per_atom": -0.475, "structure_is_from": "the Materials Project"}], "energy_above_that_mixture_meV_per_atom": 51}, "structure": {"cell": {"a": 23.915, "b": 5.891, "c": 4.865}, "sites": [["Ni", "4a", 0, 0, 0], ["Ni", "8d", 0.0727, 0.4634, 0.0002], ["Ni", "8d", 0.1395, 0.0447, 0.9959], ["Ni", "8d", 0.2076, 0.4749, 0.0003], ["Si", "8d", 0.2168, 0.1573, 0.7287], ["P", "4c", 0, 0.3315, 0.25], ["P", "8d", 0.072, 0.1756, 0.6982], ["P", "8d", 0.1422, 0.3188, 0.3053]], "relaxed_in": "r²SCAN", "before_relaxation": {"source": "a calculated one from the Materials Project", "space_group": "Pbcn", "cell": {"a": 23.937, "b": 5.923, "c": 4.914}, "sites": [["Ni", "4a", 0, 0, 0], ["Ni", "8d", 0.0738, 0.4576, 0.0014], ["Ni", "8d", 0.1398, 0.0506, 0.9936], ["Ni", "8d", 0.2057, 0.4661, 0.0009], ["Si", "8d", 0.217, 0.1593, 0.7195], ["P", "4c", 0, 0.3314, 0.25], ["P", "8d", 0.0722, 0.1771, 0.6924], ["P", "8d", 0.1422, 0.3147, 0.3124]]}}, "notes_on_the_results": {"notes": ["Through their 6 P, Ni1 and Ni2 each share faces with 2 Ni, edges with 6 Ni, and corners with 12 Ni (Ni–P–Ni 120 to 140°). Through its 4 P, Ni3 shares edges with 5 Ni, and corners with 10 Ni (Ni–P–Ni 83 to 136°). Through its 2 P, Ni4 shares an edge with 1 Ni, and corners with 8 Ni (Ni–P–Ni 65 to 136°). That count leaves out Si.", "The NiP₂ in the mixture lies 20 meV per atom below a measured form, which is in space group C2/c (COD 1526196).", "The relaxed crystal is itself among the listed phases, one from the Materials Project, and the Materials Project or the COD lists a sample in its space group.", "No lower state came from starting with parallel spins."]}, "run_times": {"relaxation_and_ground_state": ["The learned potential PET-OMat, first guess at the structure, which DFT may not use (56 atoms): 11 s on 4 vCPUs (AMD EPYC).", "r²SCAN single point, 5 runs (56 atoms): from 71 s (18 k-points, spin-polarised) to 4.1 min (50 k-points, spin-polarised, light settings) on 4 vCPUs (Intel Xeon), summing to 13 min.", "r²SCAN relaxation (56 atoms, 60 k-points, 5 steps): 66 s on 16 vCPUs (AMD EPYC).", "r²SCAN single point with band energies (56 atoms, 64 k-points, bands at 84 k-points): 5 s on one H100 GPU.", "Together these used 69 vCPU-minutes and 5 s of an H100."]}}